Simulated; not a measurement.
{"formula": "Ni0.5Fe0.5Al", "space_group": "Pm-3m", "property": "random alloy", "of": {"alloy": "Ni1-xFexAl", "x": 0.5}, "method": {"name": "r²SCAN on a special quasirandom cell of 60 atoms, at 0 K and without the entropy of mixing", "program": "The DFT code, and icet 4.0 for the arrangement", "known_error": "We have no test on such alloys, and in our tests on eight alloys of two metals, the mixing energy missed the measured or fitted one by 17 meV per atom on average, and by 48 in Cu–Au."}, "notes": ["Those differ slightly, which adds to the error of any difference between the runs, and can by itself fail a check.", "The cell's spins were started in the antiferromagnetic order that was found for FeAl. No other start was tried, so a lower state may exist, and a real alloy's spins may be disordered. The mixing energy is taken from each end member's own lowest state, which for NiAl has no moments.", "In our tests on metals, r²SCAN made strong magnets' moments 14% too large on average, and gave moments to many that have no magnetic order, which can also shift a mixing energy.", "The distances are means over each shared site's 8 nearest atoms.", "r²SCAN puts the magnetic metals Cr, Fe and Co too low in energy beside many of their compounds, so one that has been made can seem unstable, most of all where that element is among its competing phases. In our tests, the formation energies of CoSb, Co₂P, Zr₂Co, HfCo₂, FeGe, FeSi and Cr₃Si lay about 0.1 to 0.2 eV per atom above measured ones, but those of Pt's alloys with Cr or Fe (CrPt₃, FePt, FePt₃ and Fe₃Pt) lay about as far below."], "caution": "Some of these results are doubtful; see the notes after them.", "structure": {"cell": {"a": 2.887}, "sites": [[{"Ni": 0.5, "Fe": 0.5}, "1a", 0, 0, 0], ["Al", "1b", 0.5, 0.5, 0.5]], "relaxed_in": "r²SCAN", "starting_structure": "one between the relaxed NiAl and FeAl, both begun in the structure of NiAl, which is a measured one from the Crystallography Open Database"}, "values": {"mixing_energy_meV_per_atom": 1.9, "interaction_parameter_eV_per_shared_site": 0.015, "formation_energy_eV_per_atom": -0.435, "net_spin_moment_μB_per_atom": null, "mean_sizes_of_spin_moments_in_atomic_spheres_μB": {"Fe": 1.91}, "density_g_per_cm3": 5.82, "volume_Å3_per_atom": 12.03, "volume_above_vegards_law_percent": -1.3, "mean_nearest_neighbour_distances_Å": {"Ni–Al": 2.49, "Fe–Al": 2.51}}, "ground_state": {"method": "r²SCAN", "program": "dft", "energy_above_hull_meV_per_atom": 50}, "notes_on_the_results": {"notes": ["Among measured and predicted phases the hull is of Ni2Al3 (P-3m1) and Fe2Al (P-3m1), and lies 48 meV per atom below the end members in this structure, from which the mixing energy is taken.", "The mixing energy takes the end members on the cell's own k-points, and would be 2.1 meV per atom with them on their usual meshes. In our tests on small cells of metals, the k-points left errors of up to 4 meV per atom in the mixing energy.", "The cell's net moment of 0.11 μB per atom doesn't count as a value, since it depends on how this one arrangement shares the atoms between the two directions of spin.", "The structure is the supercell's average, in NiAl's symmetry, and the atoms lie up to 0.15 Å from its sites. A learned potential took the relaxation's first steps, and DFT finished it.", "The formation energy is relative to ferromagnetic fcc Ni, ferromagnetic bcc Fe and fcc Al.", "Another structure of this formula, one from OQMD in space group P4/mmm, lies 36 meV per atom below the crystal. That structure has a formation energy of −0.471 eV per atom and 11.9 Å³ per atom, and is listed with 4 atoms in its primitive cell. On its own mesh of k-points, that structure's gap is zero in r²SCAN."]}, "run_times": {"this_property": ["r²SCAN single point, 22 runs: from 3 s (2 atoms, 500 k-points, spin-polarised) to 30 s (2 atoms, 4,320 k-points) on 4 vCPUs, summing to 2.4 min.", "r²SCAN single point, 2 runs (spin-polarised): 34 s (4 atoms, 2,160 k-points) and 7.0 min (60 atoms, 144 k-points) on 16 vCPUs (AMD EPYC).", "r²SCAN relaxation, 6 runs: from 4 s (2 atoms, 3,456 k-points, 5 steps) to 15 s (4 atoms, 784 k-points, spin-polarised, 10 steps) on 4 vCPUs, summing to 55 s.", "r²SCAN relaxation, 2 runs (spin-polarised): 13 s (4 atoms, 4,056 k-points, 7 steps) and 4.3 min (60 atoms, 60 k-points, 3 steps) on 16 vCPUs (AMD EPYC).", "r²SCAN single point with band energies (2 atoms, 2,048 k-points, bands at 288 k-points): 3 s on 4 vCPUs (Intel Xeon).", "r²SCAN single point with band energies (4 atoms, 4,056 k-points, bands at 375 k-points, spin-polarised): 9 s on 16 vCPUs (AMD EPYC).", "The learned potential PET-OMat, first guess at the structure, which DFT may not use (2 atoms): 11 s on 4 vCPUs (AMD EPYC).", "r²SCAN single point, 2 runs (2 atoms, spin-polarised): 3 s (500 k-points) and 7 s (2,048 k-points, light settings) on 4 vCPUs.", "r²SCAN relaxation (2 atoms, 3,456 k-points, spin-polarised, 5 steps): 18 s on 4 vCPUs (AMD EPYC).", "The learned potential PET-OMat, relaxations of the shaken end members, with the choice of their supercell (60 atoms): 20 s on 4 vCPUs (AMD EPYC).", "icet and the learned potential PET-OMat, search for a special quasirandom structure, and its relaxation to start DFT from (60 atoms): 19 s on 4 vCPUs (Intel Xeon).", "r²SCAN relaxation, unconverged, 2 runs (60 atoms, 60 k-points, spin-polarised): 12 min (6 steps) and 17 min (7 steps) on 16 vCPUs (AMD EPYC).", "Together these used 11 vCPU-hours.", "Its runs, timed or not, include those on its pure end members."]}}